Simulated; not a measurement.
{"property": "binding energies and charge levels of a defect pair", "host": "zinc-blende AlAs", "formula": "AlAs", "space_group": "F-43m", "defect": "C on a site of As next to C on a site of As", "symbol": "C_As–C_As", "method": "The defects' values and the gaps are calculated by DFT, and not measured. The main ones are the hybrid HSE06's, with r²SCAN's beside them where those were obtained. The program is the DFT code, a plane-wave PAW code, at 420 eV, with one mean-value k-point in each supercell. In every functional the cell is held at r²SCAN's lattice, and the host's sites and the distances between them are r²SCAN's. At each charge r²SCAN relaxed many starts in the small cell (sites, bonds made or broken, spins and random moves), and the best of those in the main cell. HSE06 then relaxed the best few at the charges that might be stable, with further starts where a carrier might settle on one atom. In the main cell the lowest states' energies add r²SCAN's change from that k-point to a 2×2×2 mesh. Charged cells have Kumagai and Oba's correction (Phys. Rev. B 89, 195205), by our own code, with the static permittivity. Band edges are the perfect crystal's in the same functional, a hybrid's from a coarse mesh plus r²SCAN's change to a fine one, and they aren't shifted to the measured gap. As a check of the size, r²SCAN's lowest structures were relaxed again in the large cell. There is no spin–orbit coupling, dispersion term or vibrational energy. Each run's spin is collinear and fixed. Open shells with no net spin were tried only on dangling bonds in a covalent crystal, or where some moments had turned over by themselves. Holes on separate anions were mostly tried only with parallel spins, so their net spin is undecided.", "known_error": "Against 60 measured levels of pairs, most of them in Si and none a deep one in an oxide, this method's HSE06 missed by 0.09 eV on average and by at most 0.42, so close levels or spins may be in the wrong order, and 14 of the 60 came out metastable or at or beyond a band's edge. Against 18 measured binding energies HSE06 missed by 0.21 eV on average and by at most 0.74, nearly always binding too strongly. Other functionals' values weren't checked against measurements. Levels in wide-gap oxides and nitrides are probably less sure, since they move with the share of exact exchange. The large cell moved about 95% of r²SCAN's levels and bindings by 0.09 eV or less, though it tends to move a layered host's further. Searching 61 defects again, with three times the random moves, found a lower state in HSE06 for 5 of them, by 0.2 to 0.5 eV, and at 7 of 183 stable charges.", "definitions": "The two parts are nearest neighbours of their kinds of site, and an interstitial lies beside its partner or on an atom beside it. A binding energy is the separate parts' energy less the pair's, so it's positive where they attract. At a fixed charge the parts share it in the cheapest way that their counted states allow, which may leave a hole (h⁺) or an electron (e⁻) to the crystal. At a given Fermi level each has its own stable charge, and electrons come and go at that level. A neutral defect is the lowest of its neutral state and its charged ones with their carriers given to the crystal, at the band's edge or self-trapped. Each charge has the lowest sites, shape and spin that were found for it, so a level may join states on unlike sites. Levels are thermodynamic. Stable charges, structures and unlabelled values are HSE06's. A level at or just beyond an edge is of a localised state, and may lie inside the real gap, above all where HSE06's is too narrow. Another functional's values are for the same charges, from its own valence band, and may lie outside its own gap. They're left out where no such state was obtained in it, or its lowest isn't counted. A state isn't counted if a carrier has over 30% of its weight spread on the far half of the atoms, so shallow, hydrogen-like levels are missing, and such a donor or acceptor shows as charged across the gap. Nor is one in which the host breaks down at an extreme charge, by joining its anions with more holes than the parts bring or by further atoms leaving their sites, though most that have a milder charge's shape do count, as do most pairs with v_O at +2. Such states weren't searched in full. A state's energy is its cell's less the perfect cell's, with its electrons exchanged at the valence band's top and no reservoir for its atoms. Its nearest atoms are in Å from its middle. An atom's moment is the spin in its share of the cell, which can be a neighbour's dangling bond's. A small v is a vacancy.", "notes_with_values_in_HSE06_unless_they_name_another_method": [], "band_gap_eV": {"HSE06": 2.09, "r2SCAN": 1.82}, "binding_energies": {"at_fixed_charge": [{"reaction": "C_As(-1) + C_As(-1) → C_As–C_As(-2)", "binding_eV": {"HSE06": -0.62, "r2SCAN": -0.61, "r2SCAN_in_the_large_cell": -0.58}}], "by_fermi_level_in_HSE06": [{"fermi_level": "the valence band's top", "reaction": "C_As(-1) + C_As(-1) → C_As–C_As(-2)", "binding_eV": {"HSE06": -0.62}}, {"fermi_level": "mid-gap", "reaction": "C_As(-1) + C_As(-1) → C_As–C_As(-2)", "binding_eV": {"HSE06": -0.62}}, {"fermi_level": "the conduction band's bottom", "reaction": "C_As(-1) + C_As(-1) → C_As–C_As(-2)", "binding_eV": {"HSE06": -0.62}}], "between_neutral_defects_in_HSE06": {"binding_eV": {"HSE06": -0.62}, "with_their_carriers_in_the_crystal": ["C_As–C_As(-2)", "C_As(-1)"]}, "further_apart_in_r2SCAN": {"charge": -2, "about": "Some pairings beyond nearest neighbours, on the nearest pair's kinds of site, each relaxed once at its spin, with no search. A negative energy means that it's bound more strongly.", "pairings": [{"sites_apart_Å": 5.68, "energy_above_the_nearest_pair_eV": {"r2SCAN": -0.31}}]}}, "stable_charges_in_HSE06": [-2], "charge_transition_levels": [], "levels_at_or_just_beyond_an_edge_in_HSE06": [{"transition": "(-1/-2)", "above_valence_band_eV": {"HSE06": -0.04, "r2SCAN": -0.19, "r2SCAN_in_the_large_cell": -0.22}, "below_conduction_band_in_HSE06_eV": 2.13}], "parts_alone": {"C_As": {"stable_charges_in_HSE06": [-1], "charge_transition_levels": []}}, "states": [{"method": "HSE06, with r²SCAN's change to the finer mesh in its energy", "charge": -1, "stable_for_fermi_levels_eV": null, "net_spin_μB": 1, "structure": "One C lies 0.40 Å from a 4-fold site of As, with 3 Al at 1.99 Å. One C lies on a 4-fold site of As, with 4 Al at 1.96 to 2.03 Å. Those two atoms are 4.39 Å apart. Its largest moments, in μB, are 0.69 on C.", "energy_eV": {"HSE06": 9219.452}, "of_which_Kumagai_Oba_correction_eV": 0.194}, {"method": "HSE06, with r²SCAN's change to the finer mesh in its energy", "charge": -2, "stable_for_fermi_levels_eV": [0.0, 2.09], "net_spin_μB": 0, "structure": "One C lies on a 4-fold site of As, with 4 Al at 2.01 to 2.09 Å. One C lies on a 4-fold site of As, with 4 Al at 2.01 to 2.09 Å. Those two atoms are 3.73 Å apart.", "energy_eV": {"HSE06": 9219.411}, "of_which_Kumagai_Oba_correction_eV": 0.611, "nearest_atoms": ["C 0.00 1.32 -1.32", "C 0.00 -1.32 1.32", "Al -1.16 -0.23 2.54", "Al -1.16 -2.54 0.23", "Al -1.16 2.54 -0.22", "Al -1.16 0.22 -2.54", "Al 1.17 2.48 -2.48", "Al 1.17 -2.48 2.48", "Al 0.95 0.00 0.00"]}], "search": {"charges_tried": [-4, -3, -2, -1, 0], "r2SCAN_relaxations_in_the_small_cell": 273, "r2SCAN_relaxations_in_the_main_cell": 12, "HSE06_relaxations": 3}, "host_crystal": {"lattice": "relaxed in r²SCAN", "primitive_cell_Å": ["2.8390 -2.8390 0.0000", "-2.8390 0.0000 -2.8389", "2.8390 2.8390 0.0000"], "atoms_Å": ["Al 0.0000 0.0000 0.0000", "As 1.4195 -1.4195 -1.4195"], "static_permittivity_in_r2SCAN_xx_yy_zz": [10.2, 10.2, 10.2], "supercells": {"small": {"atoms": 64, "nearest_image_Å": 11.4}, "main": {"atoms": 216, "nearest_image_Å": 17.0, "matrix": [[-3, -6, -3], [-3, 0, 3], [-3, 0, -3]], "k_point": [0.23, -0.23, -0.25]}, "large": {"atoms": 512, "nearest_image_Å": 22.7}}}, "run_times": ["search of many r²SCAN relaxations, four at a time, in the small cell, 7 runs (64 atoms): 799 to 3,397 s each on 16 vCPUs (AMD EPYC, Intel Xeon).", "r²SCAN relaxation, in the main cell, 14 runs: 5 to 8 s each on one H100.", "HSE06 band edges, in the primitive cell (2 atoms): 7 s on 32 vCPUs (AMD EPYC).", "r²SCAN band edges, in the primitive cell, 2 runs (2 atoms): 5 to 24 s each on 32 vCPUs (AMD EPYC).", "HSE06 relaxation, in the main cell, 4 runs: 11 to 34 s each on one H100.", "r²SCAN single point, in the main cell on 2×2×2 k-points, 6 runs: 8 to 18 s each on one H100.", "r²SCAN single point, in the main cell, 2 runs: 4 to 6 s each on one H100.", "r²SCAN relaxation, in the large cell, 3 runs: 11 to 28 s each on one H100."]}